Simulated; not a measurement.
{"series": "On amorphous HfF₄, M(CH₃)₃ hands one CH₃ to one Hf atom, and leaves with one of the surface's halogen atoms", "what_changes": "the central atom M", "about": "These values are gathered from the members' own records, and the series may have further members that aren't given here. A pair of members is compared in the methods that have both. The methods disagree on it if two put it in opposite orders, each by more than any stated margin, and it's otherwise too close to tell if one is within that margin. Signs are counted likewise. A percentage is null where the mean size is within the margin. Agreement between methods doesn't show that they're right.", "quantities": [{"quantity": "the barrier from the lowest earlier minimum on the surface to the saddle, in eV", "methods_and_checks": ["A model of a step in thermal atomic layer etching. Materials and reagents are varied systematically, so this pair needn't be a known or workable etch. A star marks what is bound to the surface. Each gas is the one written molecule, though some would condense or form dimers, as those of Al and Ga do strongly. Plane-wave PAW DFT on slabs in the DFT code, with no zero-point terms. A learned potential proposed the structures, r²SCAN+rVV10 converged them, and any other method is a single point on those. This sort missed our check against the temperatures at which chlorosilanes begin to exchange Cl for F on fluoride powders, which tests only an order. Over 14 cases, the path's highest point over the free reagent in r²SCAN+rVV10 put 16 of 22 like pairs (73%) in the measured order, where the mark was 75% and chance gives 50%. No other reagent or sort of surface was tested. Si(CH₃)₄, which doesn't react, lay above SiCl₄ on 5 of the 5 fluorides that have both values, where the mark was 5 of 6. No single step's measured barrier was found. RPBE has no dispersion term, so can put a state that dispersion binds, as it does a large adsorbed molecule, far too high. The methods' agreement is therefore also counted without it. A search with twice the effort and another seed led DFT to a highest saddle or a product over 0.1 eV lower in 8 of 28 repeated cases (by up to 1.19 eV), and to another sort of outcome in 3. On bare oxides alone, it found a lower one in 4 of 7. "], "members": [{"member": "Al", "note": "F* + Al(CH₃)₃ → CH₃* + AlF(CH₃)₂. Al goes to a terminal F of the same Hf atom. The Al–F bond is already made at the path's start, and its forming may have a barrier. In r²SCAN+rVV10 this path's own products lie 1.7 eV above the saddle. Its own record lists a doubt.", "r²SCAN+rVV10": 0.04, "HSE06-D3(BJ)": 0.04, "rev-vdW-DF2": 0.03, "RPBE": 0.06, "ωB97M-V": -0.01}, {"member": "B", "note": "F* + B(CH₃)₃ → CH₃* + BF(CH₃)₂. B goes to a terminal F of the same Hf atom. In r²SCAN+rVV10 this path's own products lie 0.6 eV above the saddle. Its own record lists a doubt.", "r²SCAN+rVV10": 0.56, "HSE06-D3(BJ)": 0.69, "rev-vdW-DF2": 0.73, "RPBE": 1.15, "ωB97M-V": 0.58}, {"member": "Ga", "note": "F* + Ga(CH₃)₃ → CH₃* + GaF(CH₃)₂. Ga goes to a terminal F of the same Hf atom. The Ga–F bond is already made at the path's start, and its forming may have a barrier. In r²SCAN+rVV10 this path's own products lie 1.9 eV above the saddle. Its own record lists a doubt.", "r²SCAN+rVV10": 0.06, "HSE06-D3(BJ)": 0.05, "rev-vdW-DF2": 0.04, "RPBE": 0.03, "ωB97M-V": 0.02}, {"member": "In", "note": "F* + In(CH₃)₃ → CH₃* + InF(CH₃)₂. In goes to a terminal F of the same Hf atom. A path with no barrier was found."}], "agreement": {"margin": 0.03, "all methods but RPBE": {"on_each_member's_sign": {"agree": 1, "disagree": 0, "too_close_to_tell": 2}, "on_each_pair's_order": {"agree": 2, "disagree": 0, "too_close_to_tell": 1}}, "all methods": {"on_each_member's_sign": {"agree": 1, "disagree": 0, "too_close_to_tell": 2}, "on_each_pair's_order": {"agree": 2, "disagree": 0, "too_close_to_tell": 1}}, "HSE06-D3(BJ) against r²SCAN+rVV10": {"on_each_member's_sign": {"agree": 3, "disagree": 0}, "on_each_pair's_order": {"agree": 2, "disagree": 0, "too_close_to_tell": 1}, "mean_difference": 0.04, "mean_absolute_difference_as_percent_of_the_mean_size": 21.2, "mean_absolute_difference_in_changes_between_members_as_percent_of_their_mean_size": 26.9}, "rev-vdW-DF2 against r²SCAN+rVV10": {"on_each_member's_sign": {"agree": 2, "disagree": 0, "too_close_to_tell": 1}, "on_each_pair's_order": {"agree": 2, "disagree": 0, "too_close_to_tell": 1}, "mean_difference": 0.0467, "mean_absolute_difference_as_percent_of_the_mean_size": 30.3, "mean_absolute_difference_in_changes_between_members_as_percent_of_their_mean_size": 36.5}, "ωB97M-V against r²SCAN+rVV10": {"on_each_member's_sign": {"agree": 1, "disagree": 0, "too_close_to_tell": 2}, "on_each_pair's_order": {"agree": 2, "disagree": 0, "too_close_to_tell": 1}, "mean_difference": -0.0233, "mean_absolute_difference_as_percent_of_the_mean_size": 16.7, "mean_absolute_difference_in_changes_between_members_as_percent_of_their_mean_size": 13.5}, "RPBE against r²SCAN+rVV10": {"on_each_member's_sign": {"agree": 2, "disagree": 0, "too_close_to_tell": 1}, "on_each_pair's_order": {"agree": 2, "disagree": 0, "too_close_to_tell": 1}, "mean_difference": 0.193, "mean_absolute_difference_as_percent_of_the_mean_size": 97.0, "mean_absolute_difference_in_changes_between_members_as_percent_of_their_mean_size": 119.2}}}, {"quantity": "the largest rise on the whole way from the reactants to the products, any desorption included, in eV", "methods_and_checks": ["A model of a step in thermal atomic layer etching. Materials and reagents are varied systematically, so this pair needn't be a known or workable etch. A star marks what is bound to the surface. Each gas is the one written molecule, though some would condense or form dimers, as those of Al and Ga do strongly. Plane-wave PAW DFT on slabs in the DFT code, with no zero-point terms. A learned potential proposed the structures, r²SCAN+rVV10 converged them, and any other method is a single point on those. This sort missed our check against the temperatures at which chlorosilanes begin to exchange Cl for F on fluoride powders, which tests only an order. Over 14 cases, the path's highest point over the free reagent in r²SCAN+rVV10 put 16 of 22 like pairs (73%) in the measured order, where the mark was 75% and chance gives 50%. No other reagent or sort of surface was tested. Si(CH₃)₄, which doesn't react, lay above SiCl₄ on 5 of the 5 fluorides that have both values, where the mark was 5 of 6. No single step's measured barrier was found. RPBE has no dispersion term, so can put a state that dispersion binds, as it does a large adsorbed molecule, far too high. The methods' agreement is therefore also counted without it. A search with twice the effort and another seed led DFT to a highest saddle or a product over 0.1 eV lower in 8 of 28 repeated cases (by up to 1.19 eV), and to another sort of outcome in 3. On bare oxides alone, it found a lower one in 4 of 7. "], "members": [{"member": "Al", "note": "F* + Al(CH₃)₃ → CH₃* + AlF(CH₃)₂. Al goes to a terminal F of the same Hf atom. The Al–F bond is already made at the path's start, and its forming may have a barrier. In r²SCAN+rVV10 this path's own products lie 1.7 eV above the saddle. In r²SCAN+rVV10 it is the leaving molecule's desorption (with any later settling of the surface), after the exchange, from the most strongly bound state that a separate search found, into which no path was calculated. Along the path alone it's 1.85 eV. Its own record lists a doubt.", "r²SCAN+rVV10": 1.97, "HSE06-D3(BJ)": 1.79, "rev-vdW-DF2": 1.56, "RPBE": 0.64, "ωB97M-V": 1.96}, {"member": "B", "note": "F* + B(CH₃)₃ → CH₃* + BF(CH₃)₂. B goes to a terminal F of the same Hf atom. In r²SCAN+rVV10 this path's own products lie 0.6 eV above the saddle. Its own record lists a doubt.", "r²SCAN+rVV10": 1.2, "HSE06-D3(BJ)": 1.15, "rev-vdW-DF2": 1.14, "RPBE": 1.28, "ωB97M-V": 1.12}, {"member": "Ga", "note": "F* + Ga(CH₃)₃ → CH₃* + GaF(CH₃)₂. Ga goes to a terminal F of the same Hf atom. The Ga–F bond is already made at the path's start, and its forming may have a barrier. In r²SCAN+rVV10 this path's own products lie 1.9 eV above the saddle. In r²SCAN+rVV10 it is the leaving molecule's desorption (with any later settling of the surface), after the exchange, from the most strongly bound state that a separate search found, into which no path was calculated. Along the path alone it's 1.95 eV. Its own record lists a doubt.", "r²SCAN+rVV10": 2.11, "HSE06-D3(BJ)": 1.9, "rev-vdW-DF2": 1.65, "RPBE": 0.84, "ωB97M-V": 2.09}, {"member": "In", "note": "F* + In(CH₃)₃ → CH₃* + InF(CH₃)₂. In goes to a terminal F of the same Hf atom. A path with no barrier was found. The rise from the adsorbed complex is unknown."}], "agreement": {"margin": 0.03, "all methods but RPBE": {"on_each_member's_sign": {"agree": 3, "disagree": 0}, "on_each_pair's_order": {"agree": 3, "disagree": 0}}, "all methods": {"on_each_member's_sign": {"agree": 3, "disagree": 0}, "on_each_pair's_order": {"agree": 1, "disagree": 2}}, "HSE06-D3(BJ) against r²SCAN+rVV10": {"on_each_member's_sign": {"agree": 3, "disagree": 0}, "on_each_pair's_order": {"agree": 3, "disagree": 0}, "mean_difference": -0.147, "mean_absolute_difference_as_percent_of_the_mean_size": 8.3, "mean_absolute_difference_in_changes_between_members_as_percent_of_their_mean_size": 17.6}, "rev-vdW-DF2 against r²SCAN+rVV10": {"on_each_member's_sign": {"agree": 3, "disagree": 0}, "on_each_pair's_order": {"agree": 3, "disagree": 0}, "mean_difference": -0.31, "mean_absolute_difference_as_percent_of_the_mean_size": 17.6, "mean_absolute_difference_in_changes_between_members_as_percent_of_their_mean_size": 44.0}, "ωB97M-V against r²SCAN+rVV10": {"on_each_member's_sign": {"agree": 3, "disagree": 0}, "on_each_pair's_order": {"agree": 3, "disagree": 0}, "mean_difference": -0.0367, "mean_absolute_difference_as_percent_of_the_mean_size": 2.1, "mean_absolute_difference_in_changes_between_members_as_percent_of_their_mean_size": 7.7}, "RPBE against r²SCAN+rVV10": {"on_each_member's_sign": {"agree": 3, "disagree": 0}, "on_each_pair's_order": {"agree": 1, "disagree": 2}, "mean_difference": -0.84, "mean_absolute_difference_as_percent_of_the_mean_size": 50.8, "mean_absolute_difference_in_changes_between_members_as_percent_of_their_mean_size": 154.9}}}, {"quantity": "the saddle's energy from the gas, in eV", "methods_and_checks": ["A model of a step in thermal atomic layer etching. Materials and reagents are varied systematically, so this pair needn't be a known or workable etch. A star marks what is bound to the surface. Each gas is the one written molecule, though some would condense or form dimers, as those of Al and Ga do strongly. Plane-wave PAW DFT on slabs in the DFT code, with no zero-point terms. A learned potential proposed the structures, r²SCAN+rVV10 converged them, and any other method is a single point on those. This sort missed our check against the temperatures at which chlorosilanes begin to exchange Cl for F on fluoride powders, which tests only an order. Over 14 cases, the path's highest point over the free reagent in r²SCAN+rVV10 put 16 of 22 like pairs (73%) in the measured order, where the mark was 75% and chance gives 50%. No other reagent or sort of surface was tested. Si(CH₃)₄, which doesn't react, lay above SiCl₄ on 5 of the 5 fluorides that have both values, where the mark was 5 of 6. No single step's measured barrier was found. RPBE has no dispersion term, so can put a state that dispersion binds, as it does a large adsorbed molecule, far too high. The methods' agreement is therefore also counted without it. A search with twice the effort and another seed led DFT to a highest saddle or a product over 0.1 eV lower in 8 of 28 repeated cases (by up to 1.19 eV), and to another sort of outcome in 3. On bare oxides alone, it found a lower one in 4 of 7. "], "members": [{"member": "Al", "note": "F* + Al(CH₃)₃ → CH₃* + AlF(CH₃)₂. Al goes to a terminal F of the same Hf atom. The Al–F bond is already made at the path's start, and its forming may have a barrier. In r²SCAN+rVV10 this path's own products lie 1.7 eV above the saddle. Its own record lists a doubt.", "r²SCAN+rVV10": -1.45, "HSE06-D3(BJ)": -1.41, "rev-vdW-DF2": -1.16, "RPBE": -0.26, "ωB97M-V": -1.44}, {"member": "B", "note": "F* + B(CH₃)₃ → CH₃* + BF(CH₃)₂. B goes to a terminal F of the same Hf atom. In r²SCAN+rVV10 this path's own products lie 0.6 eV above the saddle. Its own record lists a doubt.", "r²SCAN+rVV10": 0.12, "HSE06-D3(BJ)": 0.24, "rev-vdW-DF2": 0.36, "RPBE": 1.28, "ωB97M-V": 0.16}, {"member": "Ga", "note": "F* + Ga(CH₃)₃ → CH₃* + GaF(CH₃)₂. Ga goes to a terminal F of the same Hf atom. The Ga–F bond is already made at the path's start, and its forming may have a barrier. In r²SCAN+rVV10 this path's own products lie 1.9 eV above the saddle. Its own record lists a doubt.", "r²SCAN+rVV10": -0.92, "HSE06-D3(BJ)": -0.85, "rev-vdW-DF2": -0.66, "RPBE": 0.24, "ωB97M-V": -0.88}, {"member": "In", "note": "F* + In(CH₃)₃ → CH₃* + InF(CH₃)₂. In goes to a terminal F of the same Hf atom. A path with no barrier was found."}], "agreement": {"margin": 0.03, "all methods but RPBE": {"on_each_member's_sign": {"agree": 3, "disagree": 0}, "on_each_pair's_order": {"agree": 3, "disagree": 0}}, "all methods": {"on_each_member's_sign": {"agree": 2, "disagree": 1}, "on_each_pair's_order": {"agree": 3, "disagree": 0}}, "HSE06-D3(BJ) against r²SCAN+rVV10": {"on_each_member's_sign": {"agree": 3, "disagree": 0}, "on_each_pair's_order": {"agree": 3, "disagree": 0}, "mean_difference": 0.0767, "mean_absolute_difference_as_percent_of_the_mean_size": 9.2, "mean_absolute_difference_in_changes_between_members_as_percent_of_their_mean_size": 5.1}, "rev-vdW-DF2 against r²SCAN+rVV10": {"on_each_member's_sign": {"agree": 3, "disagree": 0}, "on_each_pair's_order": {"agree": 3, "disagree": 0}, "mean_difference": 0.263, "mean_absolute_difference_as_percent_of_the_mean_size": 31.7, "mean_absolute_difference_in_changes_between_members_as_percent_of_their_mean_size": 3.2}, "ωB97M-V against r²SCAN+rVV10": {"on_each_member's_sign": {"agree": 3, "disagree": 0}, "on_each_pair's_order": {"agree": 3, "disagree": 0}, "mean_difference": 0.03, "mean_absolute_difference_as_percent_of_the_mean_size": 3.6, "mean_absolute_difference_in_changes_between_members_as_percent_of_their_mean_size": 1.9}, "RPBE against r²SCAN+rVV10": {"on_each_member's_sign": {"agree": 2, "disagree": 1}, "on_each_pair's_order": {"agree": 3, "disagree": 0}, "mean_difference": 1.17, "mean_absolute_difference_as_percent_of_the_mean_size": 141.0, "mean_absolute_difference_in_changes_between_members_as_percent_of_their_mean_size": 1.9}}}, {"quantity": "the adsorption energy, in eV", "methods_and_checks": ["A model of a step in thermal atomic layer etching. Materials and reagents are varied systematically, so this pair needn't be a known or workable etch. A star marks what is bound to the surface. Each gas is the one written molecule, though some would condense or form dimers, as those of Al and Ga do strongly. Plane-wave PAW DFT on slabs in the DFT code, with no zero-point terms. A learned potential proposed the structures, r²SCAN+rVV10 converged them, and any other method is a single point on those. This sort missed our check against the temperatures at which chlorosilanes begin to exchange Cl for F on fluoride powders, which tests only an order. Over 14 cases, the path's highest point over the free reagent in r²SCAN+rVV10 put 16 of 22 like pairs (73%) in the measured order, where the mark was 75% and chance gives 50%. No other reagent or sort of surface was tested. Si(CH₃)₄, which doesn't react, lay above SiCl₄ on 5 of the 5 fluorides that have both values, where the mark was 5 of 6. No single step's measured barrier was found. RPBE has no dispersion term, so can put a state that dispersion binds, as it does a large adsorbed molecule, far too high. The methods' agreement is therefore also counted without it. A search with twice the effort and another seed led DFT to a highest saddle or a product over 0.1 eV lower in 8 of 28 repeated cases (by up to 1.19 eV), and to another sort of outcome in 3. On bare oxides alone, it found a lower one in 4 of 7. "], "members": [{"member": "Al", "note": "F* + Al(CH₃)₃ → CH₃* + AlF(CH₃)₂. The gas is bound as an adduct, by its Al to the surface's F. Its own record lists a doubt.", "r²SCAN+rVV10": -1.49, "HSE06-D3(BJ)": -1.44, "rev-vdW-DF2": -1.19, "RPBE": -0.32, "ωB97M-V": -1.44}, {"member": "B", "note": "F* + B(CH₃)₃ → CH₃* + BF(CH₃)₂. Its own record lists a doubt.", "r²SCAN+rVV10": -0.44, "HSE06-D3(BJ)": -0.45, "rev-vdW-DF2": -0.38, "RPBE": 0.13, "ωB97M-V": -0.42}, {"member": "Ga", "note": "F* + Ga(CH₃)₃ → CH₃* + GaF(CH₃)₂. The gas is bound as an adduct, by its Ga to the surface's F. Its own record lists a doubt.", "r²SCAN+rVV10": -0.97, "HSE06-D3(BJ)": -0.9, "rev-vdW-DF2": -0.69, "RPBE": 0.21, "ωB97M-V": -0.9}, {"member": "In", "note": "F* + In(CH₃)₃ → CH₃* + InF(CH₃)₂. The gas is bound as an adduct, by its In to the surface's F. Its own record lists a doubt.", "r²SCAN+rVV10": -1.27, "HSE06-D3(BJ)": -1.15, "rev-vdW-DF2": -0.96, "RPBE": 0.01, "ωB97M-V": -1.16}], "agreement": {"margin": 0.03, "all methods but RPBE": {"on_each_member's_sign": {"agree": 4, "disagree": 0}, "on_each_pair's_order": {"agree": 6, "disagree": 0}}, "all methods": {"on_each_member's_sign": {"agree": 1, "disagree": 2, "too_close_to_tell": 1}, "on_each_pair's_order": {"agree": 5, "disagree": 1}}, "HSE06-D3(BJ) against r²SCAN+rVV10": {"on_each_member's_sign": {"agree": 4, "disagree": 0}, "on_each_pair's_order": {"agree": 6, "disagree": 0}, "mean_difference": 0.0575, "mean_absolute_difference_as_percent_of_the_mean_size": 6.0, "mean_absolute_difference_in_changes_between_members_as_percent_of_their_mean_size": 11.9}, "rev-vdW-DF2 against r²SCAN+rVV10": {"on_each_member's_sign": {"agree": 4, "disagree": 0}, "on_each_pair's_order": {"agree": 6, "disagree": 0}, "mean_difference": 0.238, "mean_absolute_difference_as_percent_of_the_mean_size": 22.8, "mean_absolute_difference_in_changes_between_members_as_percent_of_their_mean_size": 22.3}, "ωB97M-V against r²SCAN+rVV10": {"on_each_member's_sign": {"agree": 4, "disagree": 0}, "on_each_pair's_order": {"agree": 6, "disagree": 0}, "mean_difference": 0.0625, "mean_absolute_difference_as_percent_of_the_mean_size": 6.0, "mean_absolute_difference_in_changes_between_members_as_percent_of_their_mean_size": 8.4}, "RPBE against r²SCAN+rVV10": {"on_each_member's_sign": {"agree": 1, "disagree": 2, "too_close_to_tell": 1}, "on_each_pair's_order": {"agree": 5, "disagree": 1}, "mean_difference": 1.05, "mean_absolute_difference_as_percent_of_the_mean_size": 100.7, "mean_absolute_difference_in_changes_between_members_as_percent_of_their_mean_size": 62.0}}}, {"quantity": "the reaction energy, in eV", "methods_and_checks": ["A model of a step in thermal atomic layer etching. Materials and reagents are varied systematically, so this pair needn't be a known or workable etch. A star marks what is bound to the surface. Each gas is the one written molecule, though some would condense or form dimers, as those of Al and Ga do strongly. Plane-wave PAW DFT on slabs in the DFT code, with no zero-point terms. A learned potential proposed the structures, r²SCAN+rVV10 converged them, and any other method is a single point on those. This sort missed our check against the temperatures at which chlorosilanes begin to exchange Cl for F on fluoride powders, which tests only an order. Over 14 cases, the path's highest point over the free reagent in r²SCAN+rVV10 put 16 of 22 like pairs (73%) in the measured order, where the mark was 75% and chance gives 50%. No other reagent or sort of surface was tested. Si(CH₃)₄, which doesn't react, lay above SiCl₄ on 5 of the 5 fluorides that have both values, where the mark was 5 of 6. No single step's measured barrier was found. RPBE has no dispersion term, so can put a state that dispersion binds, as it does a large adsorbed molecule, far too high. The methods' agreement is therefore also counted without it. A search with twice the effort and another seed led DFT to a highest saddle or a product over 0.1 eV lower in 8 of 28 repeated cases (by up to 1.19 eV), and to another sort of outcome in 3. On bare oxides alone, it found a lower one in 4 of 7. "], "members": [{"member": "Al", "note": "F* + Al(CH₃)₃ → CH₃* + AlF(CH₃)₂. Its own record lists a doubt.", "r²SCAN+rVV10": 0.22, "HSE06-D3(BJ)": 0.15, "rev-vdW-DF2": 0.16, "RPBE": 0.15, "ωB97M-V": 0.19}, {"member": "B", "note": "F* + B(CH₃)₃ → CH₃* + BF(CH₃)₂. Its own record lists a doubt.", "r²SCAN+rVV10": 0.76, "HSE06-D3(BJ)": 0.7, "rev-vdW-DF2": 0.76, "RPBE": 0.85, "ωB97M-V": 0.7}, {"member": "Ga", "note": "F* + Ga(CH₃)₃ → CH₃* + GaF(CH₃)₂. Its own record lists a doubt.", "r²SCAN+rVV10": 0.98, "HSE06-D3(BJ)": 0.91, "rev-vdW-DF2": 0.89, "RPBE": 0.84, "ωB97M-V": 0.98}, {"member": "In", "note": "F* + In(CH₃)₃ → CH₃* + InF(CH₃)₂. Its own record lists a doubt.", "r²SCAN+rVV10": 0.98, "HSE06-D3(BJ)": 1.0, "rev-vdW-DF2": 0.97, "RPBE": 1.06, "ωB97M-V": 1.02}], "agreement": {"margin": 0.03, "all methods but RPBE": {"on_each_member's_sign": {"agree": 4, "disagree": 0}, "on_each_pair's_order": {"agree": 5, "disagree": 0, "too_close_to_tell": 1}}, "all methods": {"on_each_member's_sign": {"agree": 4, "disagree": 0}, "on_each_pair's_order": {"agree": 4, "disagree": 0, "too_close_to_tell": 2}}, "HSE06-D3(BJ) against r²SCAN+rVV10": {"on_each_member's_sign": {"agree": 4, "disagree": 0}, "on_each_pair's_order": {"agree": 5, "disagree": 0, "too_close_to_tell": 1}, "mean_difference": -0.045, "mean_absolute_difference_as_percent_of_the_mean_size": 7.5, "mean_absolute_difference_in_changes_between_members_as_percent_of_their_mean_size": 11.2}, "rev-vdW-DF2 against r²SCAN+rVV10": {"on_each_member's_sign": {"agree": 4, "disagree": 0}, "on_each_pair's_order": {"agree": 5, "disagree": 0, "too_close_to_tell": 1}, "mean_difference": -0.04, "mean_absolute_difference_as_percent_of_the_mean_size": 5.4, "mean_absolute_difference_in_changes_between_members_as_percent_of_their_mean_size": 12.8}, "ωB97M-V against r²SCAN+rVV10": {"on_each_member's_sign": {"agree": 4, "disagree": 0}, "on_each_pair's_order": {"agree": 5, "disagree": 0, "too_close_to_tell": 1}, "mean_difference": -0.0125, "mean_absolute_difference_as_percent_of_the_mean_size": 4.4, "mean_absolute_difference_in_changes_between_members_as_percent_of_their_mean_size": 13.2}, "RPBE against r²SCAN+rVV10": {"on_each_member's_sign": {"agree": 4, "disagree": 0}, "on_each_pair's_order": {"agree": 4, "disagree": 0, "too_close_to_tell": 2}, "mean_difference": -0.01, "mean_absolute_difference_as_percent_of_the_mean_size": 12.9, "mean_absolute_difference_in_changes_between_members_as_percent_of_their_mean_size": 33.6}}}]}